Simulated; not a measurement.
{"series": "F on the dangling bonds in a stack of SiO₂ on Si(001) (model 3)", "what_changes": "the site", "about": "These values are gathered from the members' own records, and the series may have further members that aren't given here. A pair of members is compared in the methods that have both. The methods disagree on it if two put it in opposite orders, each by more than any stated margin, and it's otherwise too close to tell if one is within that margin. Signs are counted likewise. A percentage is null where the mean size is within the margin. Agreement between methods doesn't show that they're right.", "quantities": [{"quantity": "the binding energy against the free atoms or radicals, in eV, with the Fermi level at mid-gap in Si", "methods_and_checks": ["Plane-wave PAW DFT, with waves that fade out about a cutoff of 510 eV and end at 561, the one k-point (¼, ¼, ¼) and 0.01 eV of Gaussian smearing. The meta-GGA r²SCAN and the screened hybrid HSE06 each relaxed all the atoms, at a fixed lattice. The learned potential PET-MAD proposed the forms. Each defect is in its lowest held charge, and a group such as OH is whole unless a note says otherwise. A layer's band edges are calculated apart, in the same functional on a k-mesh, and lined up by the potential at its inner atoms. They are the bulk material's, and lack a thin layer's confinement, though a monolayer's are those of the lone sheet. A crystal's have r²SCAN's shift from spin–orbit coupling, which nothing else has, and a glass's lie in the tails of its bands. Against 10 measured activation energies of H₂'s reaction with dangling bonds and of the H's loss, with zero-point terms, HSE06 was 0.35 eV off on average (16% of their size). That missed our marks, but beat predicting no change between like cases. The others' mean misses were: HISS 0.36 eV (17%), r²SCAN 0.39 eV (18%). At the Si and Ge of a channel, its barriers counted from H₂ in the gas were on average 0.33 eV too low (21%), and its energies to free an H atom 0.48 eV too high (18%). Some of the measured barriers count from H₂ dissolved in the oxide, which could move that first error by 0.1 eV (6%) either way. Those are all in Si, SiGe, SiC or SiO₂, and no other material's, passivant's or step's energy was checked. r²SCAN's anharmonic X–H stretches were on average 2.6% from 12 measured ones, some of them on free surfaces. That failed our check, as it did no better between like cases than predicting no change. Against 10 measured levels of dangling bonds at Si and SiC under SiO₂, HSE06 was 0.58 eV off on average (28% of the gap). That failed our check, as it did no better between like cases than predicting no change. On Si its +1/0 levels were on average 0.31 eV too low (28%), and its 0/−1 levels 0.13 eV too high (12%). On SiC those of a C adatom over a second-layer C, which may not be the measured centre, were 2.01 eV too high (62%). Against 46 measured levels of main-group defects in bulk crystals, placed in the middle of such stacks' channels, HSE06 gave a value for 43, and was 0.13 eV off on average (7% of the gap). That missed our marks, but beat predicting no change between like cases. Against 24 measured levels of transition metals placed likewise, HSE06 was 0.18 eV off on average (13% of the gap). That passed our check. Against 9 measured levels in insulators, which are less surely assigned, HSE06 gave a value for 7, and was 0.54 eV off on average (8% of the insulator's calculated gap), mostly too low. That missed our marks, but beat predicting no change between like cases. Against 36 measured valence offsets at insulators, HSE06 was 0.73 eV off on average (36% of their size), mostly too low. That missed our marks, but beat predicting no change between like cases. HSE06's isotropic hyperfine couplings were a median of 22% from 9 measured ones. That missed our marks, but beat predicting no change between like cases. For SiO₂ on Si(001) (model 3), the HSE06 barrier for holes from Si into amorphous SiO₂, as a mean over its interfaces, is 0.69 eV (15%) under the median of 4 laboratories' measurements. For SiO₂ on Si(001) (model 3), the HSE06 barrier for electrons from the valence edge of Si into amorphous SiO₂, as a mean over its interfaces, is 0.55 eV (13%) under the median of 2 laboratories' measurements. On SiO₂ on Si(001) (model 3): The disorder of so small a cell leaves a built-in field of about 0.5 V/nm in the film, in HSE06, which shifts its levels with depth."], "members": [{"member": "a dangling bond on O, backed by one Si, at H115, 5.4 Å into the amorphous SiO₂ from interface 1, Si(001) under SiO₂", "note": "At mid-gap HSE06 has the charge −1 when bare, and −1 with the passivant. The stack was built round an H atom at this site, so a larger passivant may have less room than one that was there as the insulator grew. In HSE06's charge −1 the passivant has left the defect's own atoms, and bonds to Si124. In HSE06's charge −2 the passivant has left the defect's own atoms, and bonds to Si124. With the passivant: In HSE06's charge −1 and −2 every held start rebonded, so that the defect left the site at which it was made, or spread into the glass. A level to a charge that stayed includes that rearrangement, which needn't be undone when the carrier returns.", "HSE06": 2.34, "HISS": 2.35, "r²SCAN": 2.61}, {"member": "a dangling bond on Si, backed by three O, at H113, 3.6 Å into the amorphous SiO₂ from interface 2, Si(001) under SiO₂", "note": "The stack was built round an H atom at this site, so a larger passivant may have less room than one that was there as the insulator grew. Bare: In r²SCAN the search found a lower electronic state for charge −1, whose energy is given without a relaxation of its own. Bare: In charge 0 the atoms ended in different forms in HSE06 and r²SCAN, so part of their difference is one of structure.", "HSE06": 6.94, "HISS": 7.09, "r²SCAN": 7.04}, {"member": "a dangling bond on Si, backed by three Si (a centre of the Pb family), at H106, 0.9 Å into the Si from interface 1, Si(001) under SiO₂", "note": "The stack was built round an H atom at this site, so a larger passivant may have less room than one that was there as the insulator grew.", "HSE06": 5.61, "HISS": 5.72, "r²SCAN": 5.75}, {"member": "a dangling bond on Si, backed by three Si (a model of the Pb1 centre), at H109, 1.1 Å into the Si from interface 1, Si(001) under SiO₂", "note": "The stack was built round an H atom at this site, so a larger passivant may have less room than one that was there as the insulator grew.", "HSE06": 5.34, "HISS": 5.45, "r²SCAN": 5.5}, {"member": "a dangling bond on Si, backed by three Si, at H110, 0.9 Å into the Si from interface 2, Si(001) under SiO₂", "note": "The stack was built round an H atom at this site, so a larger passivant may have less room than one that was there as the insulator grew.", "HSE06": 5.49, "HISS": 5.61, "r²SCAN": 5.66}, {"member": "a dangling bond on Si, backed by two Si and one O, at H111, 0.8 Å into the Si from interface 2, Si(001) under SiO₂", "note": "The stack was built round an H atom at this site, so a larger passivant may have less room than one that was there as the insulator grew.", "HSE06": 5.63, "HISS": 5.74, "r²SCAN": 5.84}], "agreement": {"margin": 0.05, "all methods": {"on_each_member's_sign": {"agree": 6, "disagree": 0}, "on_each_pair's_order": {"agree": 14, "disagree": 0, "too_close_to_tell": 1}}, "HISS against HSE06": {"on_each_member's_sign": {"agree": 6, "disagree": 0}, "on_each_pair's_order": {"agree": 14, "disagree": 0, "too_close_to_tell": 1}, "mean_difference": 0.102, "mean_absolute_difference_as_percent_of_the_mean_size": 1.9, "mean_absolute_difference_in_changes_between_members_as_percent_of_their_mean_size": 3.0}, "r²SCAN against HSE06": {"on_each_member's_sign": {"agree": 6, "disagree": 0}, "on_each_pair's_order": {"agree": 14, "disagree": 0, "too_close_to_tell": 1}, "mean_difference": 0.175, "mean_absolute_difference_as_percent_of_the_mean_size": 3.3, "mean_absolute_difference_in_changes_between_members_as_percent_of_their_mean_size": 4.5}}}, {"quantity": "the energy that passivation takes up, in eV, with atoms exchanged with their elements and the Fermi level at mid-gap in Si", "methods_and_checks": ["Plane-wave PAW DFT, with waves that fade out about a cutoff of 510 eV and end at 561, the one k-point (¼, ¼, ¼) and 0.01 eV of Gaussian smearing. The meta-GGA r²SCAN and the screened hybrid HSE06 each relaxed all the atoms, at a fixed lattice. The learned potential PET-MAD proposed the forms. Each defect is in its lowest held charge, and a group such as OH is whole unless a note says otherwise. A layer's band edges are calculated apart, in the same functional on a k-mesh, and lined up by the potential at its inner atoms. They are the bulk material's, and lack a thin layer's confinement, though a monolayer's are those of the lone sheet. A crystal's have r²SCAN's shift from spin–orbit coupling, which nothing else has, and a glass's lie in the tails of its bands. Against 10 measured activation energies of H₂'s reaction with dangling bonds and of the H's loss, with zero-point terms, HSE06 was 0.35 eV off on average (16% of their size). That missed our marks, but beat predicting no change between like cases. The others' mean misses were: HISS 0.36 eV (17%), r²SCAN 0.39 eV (18%). At the Si and Ge of a channel, its barriers counted from H₂ in the gas were on average 0.33 eV too low (21%), and its energies to free an H atom 0.48 eV too high (18%). Some of the measured barriers count from H₂ dissolved in the oxide, which could move that first error by 0.1 eV (6%) either way. Those are all in Si, SiGe, SiC or SiO₂, and no other material's, passivant's or step's energy was checked. r²SCAN's anharmonic X–H stretches were on average 2.6% from 12 measured ones, some of them on free surfaces. That failed our check, as it did no better between like cases than predicting no change. Against 10 measured levels of dangling bonds at Si and SiC under SiO₂, HSE06 was 0.58 eV off on average (28% of the gap). That failed our check, as it did no better between like cases than predicting no change. On Si its +1/0 levels were on average 0.31 eV too low (28%), and its 0/−1 levels 0.13 eV too high (12%). On SiC those of a C adatom over a second-layer C, which may not be the measured centre, were 2.01 eV too high (62%). Against 46 measured levels of main-group defects in bulk crystals, placed in the middle of such stacks' channels, HSE06 gave a value for 43, and was 0.13 eV off on average (7% of the gap). That missed our marks, but beat predicting no change between like cases. Against 24 measured levels of transition metals placed likewise, HSE06 was 0.18 eV off on average (13% of the gap). That passed our check. Against 9 measured levels in insulators, which are less surely assigned, HSE06 gave a value for 7, and was 0.54 eV off on average (8% of the insulator's calculated gap), mostly too low. That missed our marks, but beat predicting no change between like cases. Against 36 measured valence offsets at insulators, HSE06 was 0.73 eV off on average (36% of their size), mostly too low. That missed our marks, but beat predicting no change between like cases. HSE06's isotropic hyperfine couplings were a median of 22% from 9 measured ones. That missed our marks, but beat predicting no change between like cases. For SiO₂ on Si(001) (model 3), the HSE06 barrier for holes from Si into amorphous SiO₂, as a mean over its interfaces, is 0.69 eV (15%) under the median of 4 laboratories' measurements. For SiO₂ on Si(001) (model 3), the HSE06 barrier for electrons from the valence edge of Si into amorphous SiO₂, as a mean over its interfaces, is 0.55 eV (13%) under the median of 2 laboratories' measurements. On SiO₂ on Si(001) (model 3): The disorder of so small a cell leaves a built-in field of about 0.5 V/nm in the film, in HSE06, which shifts its levels with depth."], "members": [{"member": "a dangling bond on O, backed by one Si, at H115, 5.4 Å into the amorphous SiO₂ from interface 1, Si(001) under SiO₂", "note": "At mid-gap HSE06 has the charge −1 when bare, and −1 with the passivant. The stack was built round an H atom at this site, so a larger passivant may have less room than one that was there as the insulator grew. In HSE06's charge −1 the passivant has left the defect's own atoms, and bonds to Si124. In HSE06's charge −2 the passivant has left the defect's own atoms, and bonds to Si124. With the passivant: In HSE06's charge −1 and −2 every held start rebonded, so that the defect left the site at which it was made, or spread into the glass. A level to a charge that stayed includes that rearrangement, which needn't be undone when the carrier returns.", "HSE06": -1.56, "HISS": -1.7, "r²SCAN": -1.75}, {"member": "a dangling bond on Si, backed by three O, at H113, 3.6 Å into the amorphous SiO₂ from interface 2, Si(001) under SiO₂", "note": "The stack was built round an H atom at this site, so a larger passivant may have less room than one that was there as the insulator grew. Bare: In r²SCAN the search found a lower electronic state for charge −1, whose energy is given without a relaxation of its own. Bare: In charge 0 the atoms ended in different forms in HSE06 and r²SCAN, so part of their difference is one of structure.", "HSE06": -6.16, "HISS": -6.44, "r²SCAN": -6.18}, {"member": "a dangling bond on Si, backed by three Si (a centre of the Pb family), at H106, 0.9 Å into the Si from interface 1, Si(001) under SiO₂", "note": "The stack was built round an H atom at this site, so a larger passivant may have less room than one that was there as the insulator grew.", "HSE06": -4.84, "HISS": -5.07, "r²SCAN": -4.89}, {"member": "a dangling bond on Si, backed by three Si (a model of the Pb1 centre), at H109, 1.1 Å into the Si from interface 1, Si(001) under SiO₂", "note": "The stack was built round an H atom at this site, so a larger passivant may have less room than one that was there as the insulator grew.", "HSE06": -4.57, "HISS": -4.8, "r²SCAN": -4.65}, {"member": "a dangling bond on Si, backed by three Si, at H110, 0.9 Å into the Si from interface 2, Si(001) under SiO₂", "note": "The stack was built round an H atom at this site, so a larger passivant may have less room than one that was there as the insulator grew.", "HSE06": -4.72, "HISS": -4.97, "r²SCAN": -4.8}, {"member": "a dangling bond on Si, backed by two Si and one O, at H111, 0.8 Å into the Si from interface 2, Si(001) under SiO₂", "note": "The stack was built round an H atom at this site, so a larger passivant may have less room than one that was there as the insulator grew.", "HSE06": -4.86, "HISS": -5.09, "r²SCAN": -4.99}], "agreement": {"margin": 0.05, "all methods": {"on_each_member's_sign": {"agree": 6, "disagree": 0}, "on_each_pair's_order": {"agree": 14, "disagree": 0, "too_close_to_tell": 1}}, "HISS against HSE06": {"on_each_member's_sign": {"agree": 6, "disagree": 0}, "on_each_pair's_order": {"agree": 14, "disagree": 0, "too_close_to_tell": 1}, "mean_difference": -0.227, "mean_absolute_difference_as_percent_of_the_mean_size": 5.1, "mean_absolute_difference_in_changes_between_members_as_percent_of_their_mean_size": 3.2}, "r²SCAN against HSE06": {"on_each_member's_sign": {"agree": 6, "disagree": 0}, "on_each_pair's_order": {"agree": 14, "disagree": 0, "too_close_to_tell": 1}, "mean_difference": -0.0917, "mean_absolute_difference_as_percent_of_the_mean_size": 2.1, "mean_absolute_difference_in_changes_between_members_as_percent_of_their_mean_size": 4.5}}}]}